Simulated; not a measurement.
{"subject": "Diffusion of Si along the coincidence interface of Ir(111) with bcc Ta(110)", "series": ["Solutes and the host's own atoms diffusing along the coincidence interface of Ir(111) with bcc Ta(110), in which the moving element changes", "Diffusion of Si along interfaces of Ir (fcc), in which the liner or cap changes"], "method": "Plane-wave PAW r²SCAN, at a cutoff of 570 eV, with no spin–orbit coupling, zero-point energy, tunnelling or entropy. The periodic cell has 112 sites and one defect, 8.2 Å from its images. Its size is fixed, as are the atoms at its second interface, 13.4 Å away through the Ir and 9.4 Å on the other side. The perfect crystal's cell has 108 sites, and meshes that are about as dense. A learned potential proposed the defect's forms and the hops between them, some of several atoms at once, from 4.5 Å into the Ir, where heights are negative, to 1.0 Å beyond the interface. The guest wasn't tried on the sites of the Ta or inside that, where it may lie lower. An optimiser of ours then relaxed on r²SCAN's forces the forms that might be lowest, and the forms and saddles of the lowest routes, aiming at 0.03 eV/Å, on 5 k-points and with a Gaussian smearing of 0.25 eV. Those runs had no spin. For some lesser hop it found only a path that stays under the route's top, and no saddle. Hops in which atoms pass from site to site in a ring round the cell were left out. Each relaxed hop was traced from end to end, in steps that move no atom by more than about 1 Å, so a short one may have no points but its ends and its top. No frequencies were calculated. Each energy is a single point on 33 k-points, with a search for lower electronic states, extrapolated from a smearing of 0.15 eV. There the program solves a few k-points and interpolates to the rest, and the search's trials take a coarser mesh. The other methods are such single points on r²SCAN's deciding structures, on 33 k-points, scaled to their own volume of Ir: PBEsol (330 eV, lengths × 0.9959) and RPBE (330 eV, lengths × 1.011). Lengths, charges and moments are r²SCAN's. A route is a chain of hops that carries Si on without end, at least partly along the named direction, and its migration barrier is its highest point over that defect's lowest form. A guest and its vacancy or extra atom travel together, within about half the cell's width, so routes on which they part are left out. Each activation energy counts from the lowest state in its own cell, so where the interface binds the mover it can have a higher one than the crystal and still carry more. An activation energy adds the cost of forming that defect from the lowest state of Si in the same cell, with the host's atoms taken from or given to the perfect crystal.", "known_errors": "In random cases without a gap, a second search, twice as hard and on another potential, changed the easiest direction's value by 0.03 eV on average (2% of the mean value), and by over 0.1 eV in 4 of 32, and the other direction's by 0.02 eV on average (1% of the mean value), and by over 0.1 eV in 3 of 32. In tests, mostly of metals' grain boundaries, a new search in a cell of about twice the area changed the easiest direction's value by 0.15 eV on average (8% of the mean value), and by over 0.1 eV in 7 of 12, and the other direction's by 0.13 eV on average (6% of the mean value), and by over 0.1 eV in 3 of 11. One ordered boundary or interface at 0 K isn't a real one, which is more disordered and has many routes.", "lab_check": "This sort missed its lab check, of activation energies along wires' interfaces. Differences between liners or caps were off by 0.39 eV, or 128% of their measured size. Real liners and caps are often amorphous, and ours are crystals.", "clean_interface": {"method": "r²SCAN", "surface_cells_of_wire_and_partner": [6, 5], "angle_between_their_shortest_lattice_vectors_deg": 19.5, "wire_strain_percent": 0, "partner_principal_strains_percent": [0.8, -1.3], "wire_thickness_A": 13.4, "partner_thickness_A": 9.3, "wire_atoms_in_a_full_layer": 12, "wire_atoms_added_at_the_interface": 0, "wires_outer_layers": [{"atoms": 12, "spacing_from_the_partners_first_layer_A": 2.3}], "pairs_across_the_interface": {"Ir-Ta": {"shortest_A": 2.51, "within_3.73_A": {"pairs_per_nm2": 52.1, "mean_A": 3.0}}}, "work_of_separation_J_m2": 5.7, "work_of_parting_one_layer_within_the_wire_J_m2": 3.67, "found_by": "learned potentials' searches over translations and the number of the wire's atoms, with the lowest forms relaxed in r²SCAN. The orientation and termination were chosen, and the interface was kept sharp."}, "doubts": ["Some of these results are doubtful; see the notes after them."], "in_the_perfect_crystal": [{"defect": "Si on a site", "searched": {"PET-MAD": {"starts": 5, "forms": 1}, "r²SCAN": {"forms": 1}}, "forms": [{"form": "A", "Si": {"neighbours_A": {"Ir": [2.7, 2.7, 2.7, 2.7, 2.7, 2.7, 2.7, 2.7, 2.7, 2.7, 2.7, 2.7]}, "next_atom_beyond_those_A": 3.84, "Voronoi_volume_A3": 13.9, "from_the_nearest_Ir_site_A": 0.0, "Bader_charge_e": 1.0}, "over_the_lowest_form_eV": {"r²SCAN": 0.0}}], "lowest_form_over_the_lowest_state_of_Si_here_eV": {"r²SCAN": 0.0, "PBEsol": 0.0, "RPBE": 0.0}}, {"defect": "Si in place of Ir, with one Ir vacancy", "searched": {"PET-MAD": {"starts": 20, "forms": 4, "paths": 8}, "r²SCAN": {"forms": 3, "paths": 2}}, "forms": [{"form": "A", "Si": {"neighbours_A": {"Ir": [2.57, 2.57, 2.57, 2.58, 2.7, 2.7, 2.81, 2.81, 2.81, 2.81, 2.9]}, "next_atom_beyond_those_A": 3.66, "Voronoi_volume_A3": 15.2, "from_the_nearest_Ir_site_A": 0.22, "Bader_charge_e": 1.0}, "emptiest_Ir_site_before_it_was_emptied": {"neighbours_A": {"Ir": [2.72, 2.72, 2.72, 2.72, 2.72, 2.72, 2.72, 2.72, 2.72, 2.72, 2.72, 2.72]}, "next_atom_beyond_those_A": 3.84, "Voronoi_volume_A3": 14.2}, "nearest_atom_to_that_site_now_A": 2.5, "Si_to_that_A": 2.5, "over_the_lowest_form_eV": {"r²SCAN": 0.0}}, {"form": "B", "Si": {"neighbours_A": {"Ir": [2.63, 2.63, 2.64, 2.64, 2.64, 2.7, 2.7, 2.76, 2.76, 2.76, 2.76, 2.85]}, "next_atom_beyond_those_A": 3.75, "Voronoi_volume_A3": 14.0, "from_the_nearest_Ir_site_A": 0.13, "Bader_charge_e": 1.02}, "emptiest_Ir_site_before_it_was_emptied": {"neighbours_A": {"Ir": [2.72, 2.72, 2.72, 2.72, 2.72, 2.72, 2.72, 2.72, 2.72, 2.72, 2.72, 2.72]}, "next_atom_beyond_those_A": 3.84, "Voronoi_volume_A3": 14.2}, "nearest_atom_to_that_site_now_A": 2.67, "Si_to_that_A": 5.31, "over_the_lowest_form_eV": {"r²SCAN": 0.09}}], "lowest_form_over_the_lowest_state_of_Si_here_eV": {"r²SCAN": 1.51, "PBEsol": 1.73, "RPBE": 1.41}, "main_hops": [{"hop": 1, "between_forms": ["A", "A"], "atoms_that_move_A": [["Si", 2.29]], "Si_at_the_top": {"neighbours_A": {"Ir": [2.34, 2.35, 2.35, 2.35]}, "next_atom_beyond_those_A": 3.0, "Voronoi_volume_A3": 17.0, "Bader_charge_e": 1.72}, "top_over_its_two_ends_eV": {"r²SCAN": [0.1, 0.1]}, "top_over_the_lowest_form_eV": {"r²SCAN": 0.1}}, {"hop": 2, "between_forms": ["A", "A"], "atoms_that_move_A": [["Ir", 2.63]], "Ir_at_the_top": {"neighbours_A": {"Si": [2.27], "Ir": [2.48, 2.53, 2.69, 2.69, 2.79]}, "next_atom_beyond_those_A": 3.23, "Voronoi_volume_A3": 17.8, "Bader_charge_e": -0.45}, "top_over_its_two_ends_eV": {"r²SCAN": [1.7, 1.7]}, "top_over_the_lowest_form_eV": {"r²SCAN": 1.7}}], "lowest_route_in_any_direction": {"hops_in_a_repeat": 4, "repeat_A": 2.72, "highest_hop": 2, "migration_barrier_eV": {"r²SCAN": 1.7, "PBEsol": 1.87, "RPBE": 1.57}}}, {"defect": "Si as an interstitial, or on a site beside an interstitial Ir atom", "not_calculated": "The learned potential put this defect's forms, and any routes that it found, over 1 eV above another's."}], "at_the_interface": [{"defect": "Si on a site", "searched": {"PET-MAD": {"starts": 28, "forms": 12}, "r²SCAN": {"forms": 5}}, "forms": [{"form": "A", "Si": {"height_A": -1.56, "neighbours_A": {"Ir": [2.39, 2.45, 2.46, 2.5, 2.65, 2.67, 2.75, 2.81, 2.9], "Ta": [2.58]}, "next_atom_beyond_those_A": 3.61, "Voronoi_volume_A3": 13.5, "from_the_nearest_Ir_site_A": 0.37, "Bader_charge_e": 0.99}, "over_the_lowest_form_eV": {"r²SCAN": 0.0}}, {"form": "B", "Si": {"height_A": -1.56, "neighbours_A": {"Ir": [2.39, 2.43, 2.44, 2.52, 2.52, 2.67, 2.7, 2.9, 2.95], "Ta": [2.58]}, "next_atom_beyond_those_A": 3.52, "Voronoi_volume_A3": 13.2, "from_the_nearest_Ir_site_A": 0.49, "Bader_charge_e": 1.11}, "over_the_lowest_form_eV": {"r²SCAN": 0.11}}], "lowest_form_over_the_lowest_state_of_Si_here_eV": {"r²SCAN": 0.0, "PBEsol": 0.0, "RPBE": 0.0}}, {"defect": "Si in place of Ir, with one Ir vacancy", "searched": {"PET-MAD": {"starts": 292, "forms": 228, "paths": 1210}, "r²SCAN": {"forms": 47, "paths": 28, "further_tops_looked_at": 42}}, "forms": [{"form": "A", "Si": {"height_A": -1.35, "neighbours_A": {"Ir": [2.37, 2.4, 2.41, 2.42, 2.65, 2.73], "Ta": [2.72]}, "next_atom_beyond_those_A": 3.0, "Voronoi_volume_A3": 14.1, "from_the_nearest_Ir_site_A": 0.35, "Bader_charge_e": 1.33}, "emptiest_Ir_site_before_it_was_emptied": {"height_A": -1.23, "neighbours_A": {"Ta": [2.51, 3.19], "Ir": [2.66, 2.68, 2.69, 2.69, 2.69, 2.72, 2.74, 2.76, 2.79]}, "next_atom_beyond_those_A": 3.66, "Voronoi_volume_A3": 14.9}, "nearest_atom_to_that_site_now_A": 2.06, "Si_to_that_A": 2.48, "over_the_lowest_form_eV": {"r²SCAN": 0.0}}, {"form": "B", "Si": {"height_A": -1.74, "neighbours_A": {"Ir": [2.37, 2.38, 2.42, 2.61, 2.63, 2.7, 2.94, 3.05], "Ta": [2.67]}, "next_atom_beyond_those_A": 3.42, "Voronoi_volume_A3": 15.3, "from_the_nearest_Ir_site_A": 0.6, "Bader_charge_e": 1.18}, "emptiest_Ir_site_before_it_was_emptied": {"height_A": -3.41, "neighbours_A": {"Ir": [2.69, 2.69, 2.69, 2.71, 2.71, 2.72, 2.72, 2.72, 2.73, 2.75, 2.75, 2.81]}, "next_atom_beyond_those_A": 3.82, "Voronoi_volume_A3": 14.3}, "nearest_atom_to_that_site_now_A": 2.14, "Si_to_that_A": 2.14, "over_the_lowest_form_eV": {"r²SCAN": 0.01}}, {"form": "C", "Si": {"height_A": -1.48, "neighbours_A": {"Ir": [2.41, 2.44, 2.46, 2.48, 2.5, 2.51, 2.51, 2.71], "Ta": [2.74]}, "next_atom_beyond_those_A": 3.44, "Voronoi_volume_A3": 13.0, "from_the_nearest_Ir_site_A": 0.34, "Bader_charge_e": 1.22}, "emptiest_Ir_site_before_it_was_emptied": {"height_A": -1.14, "neighbours_A": {"Ir": [2.58, 2.67, 2.68, 2.73, 2.76, 2.77, 2.79, 2.79, 2.81], "Ta": [2.61, 2.94, 3.01]}, "next_atom_beyond_those_A": 3.82, "Voronoi_volume_A3": 14.7}, "nearest_atom_to_that_site_now_A": 1.53, "Si_to_that_A": 2.98, "host_atoms_well_off_their_sites": 2, "over_the_lowest_form_eV": {"r²SCAN": 0.05}}, {"form": "D", "Si": {"height_A": -1.37, "neighbours_A": {"Ir": [2.37, 2.41, 2.46, 2.52, 2.53, 2.73, 3.04, 3.1], "Ta": [2.76, 2.96, 3.04]}, "next_atom_beyond_those_A": 3.48, "Voronoi_volume_A3": 14.2, "from_the_nearest_Ir_site_A": 0.27, "Bader_charge_e": 1.22}, "emptiest_Ir_site_before_it_was_emptied": {"height_A": -1.09, "neighbours_A": {"Ta": [2.51, 3.22, 3.23, 3.34], "Ir": [2.67, 2.69, 2.73, 2.74, 2.75, 2.77, 2.77, 2.81, 2.81]}, "next_atom_beyond_those_A": 3.85, "Voronoi_volume_A3": 15.2}, "nearest_atom_to_that_site_now_A": 2.02, "Si_to_that_A": 2.74, "over_the_lowest_form_eV": {"r²SCAN": 0.17}}, {"form": "E", "Si": {"height_A": -1.89, "neighbours_A": {"Ir": [2.36, 2.38, 2.43, 2.45, 2.47]}, "next_atom_beyond_those_A": 2.85, "Voronoi_volume_A3": 15.8, "from_the_nearest_Ir_site_A": 0.84, "Bader_charge_e": 1.34}, "emptiest_Ir_site_before_it_was_emptied": {"height_A": -3.41, "neighbours_A": {"Ir": [2.69, 2.69, 2.69, 2.71, 2.71, 2.72, 2.72, 2.72, 2.73, 2.75, 2.75, 2.81]}, "next_atom_beyond_those_A": 3.82, "Voronoi_volume_A3": 14.3}, "nearest_atom_to_that_site_now_A": 1.9, "Si_to_that_A": 1.9, "over_the_lowest_form_eV": {"r²SCAN": 0.28}}, {"form": "F", "Si": {"height_A": -1.4, "neighbours_A": {"Ir": [2.45, 2.47, 2.49, 2.56, 2.57, 2.63], "Ta": [2.69]}, "next_atom_beyond_those_A": 2.96, "Voronoi_volume_A3": 14.4, "from_the_nearest_Ir_site_A": 0.29, "Bader_charge_e": 0.84}, "emptiest_Ir_site_before_it_was_emptied": {"height_A": -1.09, "neighbours_A": {"Ta": [2.51, 3.22, 3.23, 3.34], "Ir": [2.67, 2.69, 2.73, 2.74, 2.75, 2.77, 2.77, 2.81, 2.81]}, "next_atom_beyond_those_A": 3.85, "Voronoi_volume_A3": 15.2}, "nearest_atom_to_that_site_now_A": 1.97, "Si_to_that_A": 2.82, "over_the_lowest_form_eV": {"r²SCAN": 0.32}}, {"form": "G", "Si": {"height_A": -1.23, "neighbours_A": {"Ir": [2.48, 2.5, 2.55, 2.57, 2.74, 2.74, 2.8], "Ta": [2.8, 3.04, 3.05]}, "next_atom_beyond_those_A": 3.13, "Voronoi_volume_A3": 15.4, "from_the_nearest_Ir_site_A": 0.29, "Bader_charge_e": 0.76}, "emptiest_Ir_site_before_it_was_emptied": {"height_A": -1.09, "neighbours_A": {"Ta": [2.51, 3.22, 3.23, 3.34], "Ir": [2.67, 2.69, 2.73, 2.74, 2.75, 2.77, 2.77, 2.81, 2.81]}, "next_atom_beyond_those_A": 3.85, "Voronoi_volume_A3": 15.2}, "nearest_atom_to_that_site_now_A": 2.06, "Si_to_that_A": 2.58, "over_the_lowest_form_eV": {"r²SCAN": 0.68}}, {"form": "H", "Si": {"height_A": -1.58, "neighbours_A": {"Ir": [2.34, 2.37, 2.39, 2.4, 2.51, 2.56, 2.95], "Ta": [2.67]}, "next_atom_beyond_those_A": 3.43, "Voronoi_volume_A3": 13.8, "from_the_nearest_Ir_site_A": 1.46, "Bader_charge_e": 1.39}, "emptiest_Ir_site_before_it_was_emptied": {"height_A": -1.13, "neighbours_A": {"Ta": [2.58, 3.0, 3.19], "Ir": [2.64, 2.68, 2.69, 2.73, 2.75, 2.75, 2.79, 2.8, 2.8]}, "next_atom_beyond_those_A": 3.62, "Voronoi_volume_A3": 15.0}, "nearest_atom_to_that_site_now_A": 1.68, "Si_to_that_A": 1.7, "host_atoms_well_off_their_sites": 6, "over_the_lowest_form_eV": {"r²SCAN": 1.18}}, {"form": "I", "Si": {"height_A": -1.35, "neighbours_A": {"Ir": [2.41, 2.43, 2.44, 2.48, 2.59, 2.6, 2.72, 2.85], "Ta": [2.78, 2.98]}, "next_atom_beyond_those_A": 3.28, "Voronoi_volume_A3": 13.6, "from_the_nearest_Ir_site_A": 0.29, "Bader_charge_e": 1.24}, "emptiest_Ir_site_before_it_was_emptied": {"height_A": -1.12, "neighbours_A": {"Ir": [2.64, 2.66, 2.69, 2.74, 2.76, 2.78, 2.79, 2.8, 2.81], "Ta": [2.74, 2.76, 3.0]}, "next_atom_beyond_those_A": 3.84, "Voronoi_volume_A3": 14.8}, "nearest_atom_to_that_site_now_A": 2.15, "Si_to_that_A": 3.0, "over_the_lowest_form_eV": {"r²SCAN": 1.27}}], "lowest_form_over_the_lowest_state_of_Si_here_eV": {"r²SCAN": 1.12, "PBEsol": 1.33, "RPBE": 1.07}, "main_hops": [{"hop": 1, "between_forms": ["C", "F"], "atoms_that_move_A": [["Si", 2.67], ["Ir", 2.28], ["Ir", 1.91], ["Ir", 1.03]], "Si_at_the_top": {"height_A": -1.55, "neighbours_A": {"Ir": [2.33, 2.37, 2.41, 2.42, 2.51, 2.54, 2.69, 2.78], "Ta": [2.65]}, "next_atom_beyond_those_A": 3.33, "Voronoi_volume_A3": 12.7, "Bader_charge_e": 1.39}, "top_over_its_two_ends_eV": {"r²SCAN": [1.28, 1.01]}, "top_over_the_lowest_form_eV": {"r²SCAN": 1.33}}, {"hop": 2, "between_forms": ["H", "D"], "atoms_that_move_A": [["Si", 1.54], ["Ir", 1.36], ["Ir", 1.29], ["Ir", 1.2], ["Ir", 1.08], ["Ir", 0.87]], "Si_at_the_top": {"height_A": -1.59, "neighbours_A": {"Ir": [2.28, 2.31, 2.38, 2.4, 2.46, 2.5, 2.78], "Ta": [2.66]}, "next_atom_beyond_those_A": 3.18, "Voronoi_volume_A3": 12.8, "Bader_charge_e": 1.54}, "top_over_its_two_ends_eV": {"r²SCAN": [0.32, 1.34]}, "top_over_the_lowest_form_eV": {"r²SCAN": 1.5}}, {"hop": 3, "between_forms": ["E", "F"], "atoms_that_move_A": [["Ir", 2.69]], "Ir_at_the_top": {"height_A": -2.13, "neighbours_A": {"Si": [2.41], "Ir": [2.5, 2.55, 2.59, 2.61, 2.73, 3.01, 3.04, 3.15], "Ta": [2.7]}, "next_atom_beyond_those_A": 3.57, "Voronoi_volume_A3": 16.1, "Bader_charge_e": -0.4}, "top_over_its_two_ends_eV": {"r²SCAN": [1.26, 1.21]}, "top_over_the_lowest_form_eV": {"r²SCAN": 1.53}}, {"hop": 4, "between_forms": ["G", "I"], "atoms_that_move_A": [["Ir", 1.98]], "Ir_at_the_top": {"height_A": -0.98, "neighbours_A": {"Si": [2.36], "Ta": [2.56, 2.62, 2.85], "Ir": [2.63, 2.68, 2.98, 3.06, 3.07]}, "next_atom_beyond_those_A": 3.32, "Voronoi_volume_A3": 17.5, "Bader_charge_e": -0.97}, "top_over_its_two_ends_eV": {"r²SCAN": [0.97, 0.37]}, "top_over_the_lowest_form_eV": {"r²SCAN": 1.65}}], "lowest_route_along_[-101]": {"hops_in_a_repeat": 10, "repeat_A": {"[-101]": 5.44, "[1-21]": 0.0}, "highest_hop": 3, "migration_barrier_eV": {"r²SCAN": 1.53, "PBEsol": 1.64, "RPBE": 1.41}}, "lowest_route_along_[1-21]": {"highest_hop": 4, "migration_barrier_eV": {"r²SCAN": 1.65, "PBEsol": 1.69, "RPBE": 1.52}}}, {"defect": "Si as an interstitial, or on a site beside an interstitial Ir atom", "searched": {"PET-MAD": {"starts": 217, "forms": 51, "paths": 528}, "r²SCAN": {"forms": 13, "paths": 9, "further_tops_looked_at": 8}}, "forms": [{"form": "A", "Si": {"height_A": -1.93, "neighbours_A": {"Ir": [2.17, 2.24, 2.25, 2.28, 2.41, 2.41, 2.52]}, "next_atom_beyond_those_A": 3.23, "Voronoi_volume_A3": 11.4, "from_the_nearest_Ir_site_A": 1.62, "Bader_charge_e": 2.11}, "over_the_lowest_form_eV": {"r²SCAN": 0.0}}, {"form": "B", "Si": {"height_A": -1.44, "neighbours_A": {"Ir": [2.47, 2.47, 2.52, 2.52, 2.54, 2.55, 2.62, 2.86, 2.89, 2.9], "Ta": [3.04]}, "next_atom_beyond_those_A": 3.23, "Voronoi_volume_A3": 13.5, "from_the_nearest_Ir_site_A": 0.27, "Bader_charge_e": 1.22}, "Ir_atom_farthest_off_a_site": {"height_A": 0.78, "neighbours_A": {"Ta": [2.41, 2.47, 2.67, 2.75, 3.01, 3.06], "Si": [2.47], "Ir": [2.69, 2.92, 2.94]}, "next_atom_beyond_those_A": 3.4, "Voronoi_volume_A3": 15.1, "from_the_nearest_Ir_site_A": 2.24}, "Si_to_that_A": 2.47, "host_atoms_well_off_their_sites": 3, "over_the_lowest_form_eV": {"r²SCAN": 0.02}}, {"form": "C", "Si": {"height_A": -1.64, "neighbours_A": {"Ir": [2.31, 2.34, 2.39, 2.5, 2.52, 2.56, 2.65, 2.89]}, "next_atom_beyond_those_A": 2.94, "Voronoi_volume_A3": 13.0, "from_the_nearest_Ir_site_A": 0.51, "Bader_charge_e": 1.55}, "Ir_atom_farthest_off_a_site": {"height_A": 0.29, "neighbours_A": {"Si": [2.31], "Ta": [2.32, 2.45, 2.55, 2.57], "Ir": [2.51, 2.72, 2.85]}, "next_atom_beyond_those_A": 3.08, "Voronoi_volume_A3": 13.3, "from_the_nearest_Ir_site_A": 1.81}, "Si_to_that_A": 2.31, "host_atoms_well_off_their_sites": 1, "over_the_lowest_form_eV": {"r²SCAN": 0.04}}, {"form": "D", "Si": {"height_A": -1.72, "neighbours_A": {"Ir": [2.25, 2.29, 2.33, 2.47, 2.51, 2.52, 2.66, 2.83]}, "next_atom_beyond_those_A": 3.08, "Voronoi_volume_A3": 12.6, "from_the_nearest_Ir_site_A": 0.79, "Bader_charge_e": 1.75}, "Ir_atom_farthest_off_a_site": {"height_A": 0.22, "neighbours_A": {"Si": [2.25], "Ta": [2.34, 2.45, 2.56, 2.59], "Ir": [2.61, 2.63]}, "next_atom_beyond_those_A": 3.05, "Voronoi_volume_A3": 13.4, "from_the_nearest_Ir_site_A": 1.47}, "Si_to_that_A": 2.25, "host_atoms_well_off_their_sites": 1, "over_the_lowest_form_eV": {"r²SCAN": 0.06}}, {"form": "E", "Si": {"height_A": -2.15, "neighbours_A": {"Ir": [2.22, 2.22, 2.24, 2.25, 2.26, 2.28]}, "next_atom_beyond_those_A": 3.13, "Voronoi_volume_A3": 11.2, "from_the_nearest_Ir_site_A": 1.83, "Bader_charge_e": 2.21}, "over_the_lowest_form_eV": {"r²SCAN": 0.21}}], "lowest_form_over_the_lowest_state_of_Si_here_eV": {"r²SCAN": 2.89, "PBEsol": 2.88, "RPBE": 2.67}, "main_hops": [{"hop": 1, "between_forms": ["one that isn't listed", "D"], "atoms_that_move_A": [["Si", 1.74], ["Ir", 1.09]], "Si_at_the_top": {"height_A": -1.94, "neighbours_A": {"Ir": [2.18, 2.2, 2.29, 2.36, 2.38, 2.53, 2.64]}, "next_atom_beyond_those_A": 2.92, "Voronoi_volume_A3": 11.9, "Bader_charge_e": 2.02}, "top_over_the_lowest_form_eV": {"r²SCAN": 0.76}}, {"hop": 2, "between_forms": ["B", "one that isn't listed"], "atoms_that_move_A": [["Ir", 2.28], ["Ta", 1.4], ["Ta", 1.05], ["Ta", 1.0], ["Ta", 0.99], ["Ta", 0.87]], "Ir_at_the_top": {"height_A": 0.76, "neighbours_A": {"Ta": [2.33, 2.36, 2.7, 2.76], "Si": [2.5], "Ir": [2.71, 2.74]}, "next_atom_beyond_those_A": 2.98, "Voronoi_volume_A3": 14.9, "Bader_charge_e": -1.45}, "top_over_the_lowest_form_eV": {"r²SCAN": 0.77}}, {"hop": 3, "between_forms": ["B", "one that isn't listed"], "atoms_that_move_A": [["Ir", 1.91], ["Si", 1.68], ["Ta", 1.0], ["Ta", 0.93]], "Si_at_the_top": {"height_A": -1.59, "neighbours_A": {"Ir": [2.34, 2.35, 2.42, 2.48, 2.55, 2.6, 2.61], "Ta": [2.86]}, "next_atom_beyond_those_A": 2.98, "Voronoi_volume_A3": 13.2, "Bader_charge_e": 1.46}, "top_over_the_lowest_form_eV": {"r²SCAN": 0.77}}, {"hop": 4, "between_forms": ["E", "D"], "atoms_that_move_A": [["Si", 1.84], ["Ir", 1.26]], "Si_at_the_top": {"height_A": -2.05, "neighbours_A": {"Ir": [2.18, 2.19, 2.23, 2.33, 2.4, 2.55]}, "next_atom_beyond_those_A": 2.86, "Voronoi_volume_A3": 11.9, "Bader_charge_e": 2.09}, "top_over_its_two_ends_eV": {"r²SCAN": [0.62, 0.78]}, "top_over_the_lowest_form_eV": {"r²SCAN": 0.83}}], "lowest_route_along_[-101]": {"hops_in_a_repeat": 9, "repeat_A": {"[-101]": 6.8, "[1-21]": 7.06}, "highest_hop": 4, "migration_barrier_eV": {"r²SCAN": 0.83, "PBEsol": 0.97, "RPBE": 0.77}}, "lowest_route_along_[1-21]": {"hops_in_a_repeat": 9, "repeat_A": {"[-101]": 6.8, "[1-21]": 7.06}, "highest_hop": 4, "migration_barrier_eV": {"r²SCAN": 0.83, "PBEsol": 0.97, "RPBE": 0.77}}}], "result": {"in the perfect crystal": {"carried_in_r²SCAN_by": "Si in place of Ir, with one Ir vacancy", "activation_energy_eV": {"r²SCAN": 3.21, "PBEsol": 3.6, "RPBE": 2.99}}, "along [-101]": {"carried_in_r²SCAN_by": "Si in place of Ir, with one Ir vacancy", "activation_energy_eV": {"r²SCAN": 2.65, "PBEsol": 2.97, "RPBE": 2.48}}, "along [1-21]": {"carried_in_r²SCAN_by": "Si in place of Ir, with one Ir vacancy", "activation_energy_eV": {"r²SCAN": 2.77, "PBEsol": 3.02, "RPBE": 2.59}}, "segregation_energy_eV_negative_if_bound": {"r²SCAN": -0.26, "PBEsol": -0.25, "RPBE": -0.27}, "easiest_top_over_the_lowest_state_in_the_perfect_crystal_eV": {"r²SCAN": 2.4, "PBEsol": 2.73, "RPBE": 2.21}, "easiest_direction_less_the_perfect_crystal_eV": {"r²SCAN": -0.56, "PBEsol": -0.63, "RPBE": -0.5}, "agreement": "The methods agree on the sign. In r²SCAN, PBEsol and RPBE the activation energy is lower along the interface. They span 0.13 eV, or 21% of the largest.", "with_the_segregation_energy_counted": {"about": "That difference plus the segregation energy is the change in the activation energy of the flux of Si, while it's dilute and in equilibrium with the perfect crystal. A strongly bound one soon fills its sites, and then gains less.", "easiest_direction_less_the_perfect_crystal_eV": {"r²SCAN": -0.82, "PBEsol": -0.88, "RPBE": -0.78}, "agreement": "The methods agree on the sign. In r²SCAN, PBEsol and RPBE that flux has a lower activation energy along the interface. They span 0.10 eV, or 11% of the largest."}, "log10_rates": {"about": "The common logarithm of (kT/h) exp(−E/kT), per second, with that activation energy as E. The prefactor is assumed, and entropies and correlation are left out, so it may be off by a few powers of ten.", "at_100_C": {"easiest direction": {"r²SCAN": -22.9, "PBEsol": -27.2, "RPBE": -20.6, "spread": 6.6}, "perfect crystal": {"r²SCAN": -30.5, "PBEsol": -35.7, "RPBE": -27.5, "spread": 8.2}}, "at_400_C": {"easiest direction": {"r²SCAN": -6.7, "PBEsol": -9.1, "RPBE": -5.4, "spread": 3.7}, "perfect crystal": {"r²SCAN": -10.9, "PBEsol": -13.8, "RPBE": -9.2, "spread": 4.6}}}}, "structures": {"of": "Si in place of Ir, with one Ir vacancy, at the interface, relaxed in r²SCAN", "cell_A": [[-4.078, 7.0634, 0.0], [-6.7967, -7.0634, 0.0], [-0.947, -0.6161, 22.7645]], "interface_at_z_A": 11.38, "symbols": "Ta Ta Ta Ta Ta Ta Ta Ta Ta Ta Ir Ir Ir Ir Ir Ir Ir Ir Ir Ir Ir Ir Ta Ta Ta Ta Ta Ta Ta Ta Ta Ta Ta Ta Ta Ta Ta Ta Ta Ta Ta Ta Ta Ta Ta Ta Ta Ta Ta Ta Ta Ta Ir Ir Ir Ir Ir Ir Ir Ir Ir Ir Ir Ir Ir Ir Ir Ir Ir Ir Ir Ir Ir Ir Ir Ir Ir Ir Ir Ir Ir Ir Ir Ir Ir Ir Ir Ir Ir Ir Ir Ir Ir Ir Ir Ir Ir Ir Ir Ir Ir Ir Ir Ir Ir Ir Ir Ir Ir Ir Si", "lowest_form_A": [[0.22, 5.04, 19.52], [-2.15, 3.56, 19.55], [-4.52, 2.13, 19.56], [-1.58, 0.84, 19.54], [-2.64, 6.32, 19.55], [5.66, 5.04, 19.52], [3.28, 3.56, 19.55], [0.91, 2.13, 19.56], [3.86, 0.84, 19.54], [2.8, 6.32, 19.55], [-5.72, 2.32, 21.83], [-1.53, 4.69, 21.83], [-4.34, 0.01, 21.92], [-4.2, 4.62, 21.78], [-1.58, -0.14, 21.87], [-2.92, 2.25, 21.82], [-0.28, 2.32, 21.83], [3.91, 4.69, 21.83], [1.1, 0.01, 21.92], [1.24, 4.62, 21.78], [3.85, -0.14, 21.87], [2.52, 2.25, 21.82], [-5.44, -0.18, 12.5], [-1.12, 5.52, 12.5], [-3.75, 4.26, 12.5], [-0.73, 2.75, 12.47], [-3.15, 1.38, 12.55], [-2.69, 6.32, 14.87], [0.34, 4.87, 14.78], [-2.16, 3.5, 14.84], [-4.59, 2.08, 14.9], [-1.61, 0.68, 14.88], [-1.19, 5.65, 17.16], [-3.65, 4.25, 17.18], [-0.63, 2.83, 17.18], [-3.09, 1.43, 17.2], [-5.52, -0.01, 17.2], [-0.11, 0.02, 12.48], [4.32, 5.54, 12.52], [1.81, 4.11, 12.13], [4.79, 2.63, 12.51], [2.35, 1.27, 12.56], [2.77, 6.31, 14.87], [5.72, 4.9, 14.88], [3.25, 3.48, 14.77], [0.83, 2.07, 14.84], [3.86, 0.64, 14.86], [4.23, 5.65, 17.18], [1.78, 4.23, 17.14], [4.8, 2.81, 17.18], [2.35, 1.42, 17.17], [-0.09, 0.0, 17.22], [-3.37, 2.17, 1.37], [0.74, 4.5, 1.32], [-0.66, 6.86, 1.37], [-1.96, 4.47, 1.35], [-3.34, 6.83, 1.35], [-0.64, 2.12, 1.35], [-2.0, 1.37, 3.57], [-3.34, 3.73, 3.58], [0.73, 6.08, 3.56], [-0.62, 3.72, 3.56], [-1.99, 6.08, 3.58], [-4.71, 1.36, 3.56], [-0.64, 0.59, 5.78], [-1.98, 2.94, 5.8], [-3.35, 5.3, 5.79], [-4.69, 2.92, 5.79], [-0.63, 5.3, 5.77], [-3.35, 0.58, 5.8], [-4.74, -0.18, 8.01], [-0.61, 2.16, 8.02], [-2.0, 4.56, 7.99], [-3.32, 2.16, 8.05], [-4.69, 4.47, 7.99], [-0.67, 6.9, 8.02], [-2.11, 6.3, 10.29], [-4.67, 1.49, 10.34], [-1.85, 1.13, 10.33], [-2.7, 3.58, 10.34], [0.62, 6.03, 10.19], [2.07, 2.17, 1.36], [6.18, 4.5, 1.33], [4.78, 6.86, 1.37], [3.48, 4.48, 1.35], [2.1, 6.83, 1.35], [4.8, 2.12, 1.35], [3.44, 1.37, 3.56], [2.09, 3.73, 3.57], [6.16, 6.07, 3.59], [4.82, 3.71, 3.56], [3.45, 6.06, 3.58], [0.72, 1.36, 3.56], [4.79, 0.6, 5.79], [3.45, 2.95, 5.79], [2.09, 5.31, 5.77], [0.73, 2.94, 5.78], [4.81, 5.28, 5.8], [2.07, 0.6, 5.79], [0.68, -0.18, 8.01], [4.81, 2.2, 8.01], [3.41, 4.52, 8.02], [2.1, 2.19, 8.03], [0.74, 4.52, 7.96], [4.79, 6.83, 8.04], [3.3, 6.06, 10.27], [0.81, 1.78, 10.42], [4.77, 3.8, 10.23], [3.52, 1.42, 10.26], [6.15, 5.92, 10.22], [-0.32, 3.86, 10.03]], "top_of_the_easiest_route_A": [[0.22, 5.04, 19.52], [-2.15, 3.56, 19.55], [-4.52, 2.13, 19.56], [-1.58, 0.84, 19.54], [-2.64, 6.32, 19.55], [5.66, 5.04, 19.52], [3.28, 3.56, 19.55], [0.91, 2.13, 19.56], [3.86, 0.84, 19.54], [2.8, 6.32, 19.55], [-5.72, 2.32, 21.83], [-1.53, 4.69, 21.83], [-4.34, 0.01, 21.92], [-4.2, 4.62, 21.78], [-1.58, -0.14, 21.87], [-2.92, 2.25, 21.82], [-0.28, 2.32, 21.83], [3.91, 4.69, 21.83], [1.1, 0.01, 21.92], [1.24, 4.62, 21.78], [3.85, -0.14, 21.87], [2.52, 2.25, 21.82], [-5.76, -0.06, 12.52], [-1.51, 5.57, 11.92], [-3.97, 4.18, 12.57], [-0.93, 2.77, 12.5], [-3.31, 1.31, 12.58], [-2.81, 6.34, 14.8], [0.1, 4.97, 14.78], [-2.31, 3.51, 14.85], [-4.73, 2.1, 14.89], [-1.74, 0.7, 14.92], [-1.27, 5.68, 17.16], [-3.71, 4.26, 17.17], [-0.7, 2.85, 17.19], [-3.16, 1.43, 17.21], [-5.6, 0.01, 17.2], [-0.32, -0.01, 12.57], [4.1, 5.52, 12.53], [1.49, 4.24, 12.46], [4.53, 2.67, 12.46], [2.08, 1.38, 12.62], [2.6, 6.33, 14.85], [5.59, 4.93, 14.9], [3.12, 3.52, 14.86], [0.68, 2.13, 14.88], [3.7, 0.74, 14.88], [4.16, 5.67, 17.19], [1.7, 4.26, 17.16], [4.74, 2.84, 17.2], [2.28, 1.44, 17.19], [-0.15, 0.02, 17.21], [-3.33, 2.16, 1.36], [0.78, 4.49, 1.32], [-0.62, 6.85, 1.36], [-1.93, 4.46, 1.35], [-3.31, 6.81, 1.34], [-0.6, 2.1, 1.34], [-1.94, 1.34, 3.57], [-3.28, 3.7, 3.57], [0.79, 6.05, 3.56], [-0.56, 3.69, 3.56], [-1.92, 6.04, 3.55], [-4.63, 1.34, 3.56], [-0.56, 0.54, 5.77], [-1.91, 2.92, 5.81], [-3.24, 5.27, 5.77], [-4.59, 2.91, 5.81], [-0.57, 5.25, 5.77], [-3.25, 0.53, 5.79], [-4.65, -0.2, 7.96], [-0.58, 2.14, 8.01], [-3.25, 2.09, 8.01], [-4.42, 4.47, 7.99], [-0.49, 6.95, 7.91], [-1.77, 5.27, 9.25], [-4.7, 1.28, 10.3], [-1.81, 0.92, 10.43], [-2.86, 3.31, 10.47], [0.76, 5.74, 10.17], [2.11, 2.15, 1.36], [6.22, 4.49, 1.32], [4.83, 6.85, 1.39], [3.51, 4.46, 1.35], [2.13, 6.81, 1.36], [4.84, 2.1, 1.35], [3.51, 1.34, 3.55], [2.15, 3.69, 3.57], [6.23, 6.04, 3.57], [4.89, 3.68, 3.57], [3.52, 6.03, 3.58], [0.78, 1.33, 3.54], [4.9, 0.57, 5.74], [3.53, 2.91, 5.78], [2.18, 5.25, 5.77], [0.78, 2.9, 5.79], [4.92, 5.24, 5.8], [2.17, 0.55, 5.76], [0.8, -0.13, 7.97], [4.92, 2.18, 8.04], [3.57, 4.47, 8.0], [2.18, 2.13, 8.01], [0.8, 4.47, 7.9], [4.9, 6.8, 8.04], [3.38, 5.96, 10.16], [0.79, 1.44, 10.33], [5.18, 3.86, 10.26], [3.46, 0.86, 10.51], [2.62, 3.41, 10.35], [6.78, 5.87, 10.28], [-0.28, 3.54, 10.02]]}, "notes_on_the_results": {"doubts": ["For Si in place of Ir, with one Ir vacancy, at the interface: the host can rebuild around it into a structure that is 2.40 eV lower in r²SCAN, at the relaxations' settings. That was set aside, so its forms here are only metastable, and a route through rebuilt ones might have a lower top.", "For Si as an interstitial, or on a site beside an interstitial Ir atom, at the interface: the host can rebuild around it into a structure that is 0.07 eV lower in r²SCAN, at the relaxations' settings. That was set aside, so its forms here are only metastable, and a route through rebuilt ones might have a lower top.", "For Si as an interstitial, or on a site beside an interstitial Ir atom, at the interface: it probably lies lower just beyond the searched zone, so it may not stay at the interface."]}, "run_times": ["search for forms and paths on the learned potential PET-MAD, 28 runs (107 to 113 atoms): 3 to 1,567 s each on 8 vCPUs (AMD EPYC, Intel Xeon).", "search for forms and paths on the learned potential PET-MAD, 2 runs (111 to 113 atoms): 2,803 to 4,710 s each on 16 vCPUs (AMD EPYC).", "force constants on the learned potential PET-MAD, from which DFT's optimiser starts, 33 runs (111 to 113 atoms): 31 to 221 s each on 8 vCPUs (AMD EPYC, Intel Xeon).", "r²SCAN relaxations of forms, paths and saddles in the DFT code, 37 runs (111 to 113 atoms): 13 to 320 s each on one H100.", "r²SCAN single point, with a search for lower electronic states, in the DFT code, 25 runs (108 to 113 atoms): 43 to 68 s each on one H100.", "PBEsol stresses of the perfect crystal, for its lattice, in the DFT code (1 atoms): 5 s on 16 vCPUs (AMD EPYC).", "PBEsol single point, with a search for lower electronic states, in the DFT code, 14 runs (107 to 113 atoms): 218 to 1,218 s each on 8 vCPUs (AMD EPYC, AMD EPYC 9755, Intel Xeon, Intel Xeon 6975P-C).", "RPBE stresses of the perfect crystal, for its lattice, in the DFT code (1 atoms): 5 s on 16 vCPUs (AMD EPYC).", "RPBE single point, with a search for lower electronic states, in the DFT code, 14 runs (107 to 113 atoms): 169 to 1,053 s each on 8 vCPUs (AMD EPYC, AMD EPYC 9755).", "r²SCAN single point, with a search for lower electronic states, in the DFT code, 2 runs (108 to 112 atoms): 44 to 49 s each on one H200.", "r²SCAN relaxations of forms, paths and saddles in the DFT code, 5 runs (107 to 108 atoms): 547 to 1,290 s each on 8 vCPUs (AMD EPYC, Intel Xeon).", "r²SCAN single point, with a search for lower electronic states, in the DFT code, 4 runs (107 atoms): 375 to 404 s each on 16 vCPUs (AMD EPYC)."]}